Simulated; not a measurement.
{"formula": "KCaSbCl6", "space_group": "P312", "property": "effective masses", "method": {"name": "r²SCAN+rVV10 without spin–orbit coupling or phonons, as the bare bands' conductivity masses, averaged over each edge's carriers at 300 K", "program": "The DFT code and BoltzTraP2 26.3.1", "known_error": "We have no test on bands as narrow as its holes', whose masses depend strongly on the functional, and whose real carriers often hop as small polarons, while in our tests the electrons' masses of 12 semiconductors were 8% off HSE06's."}, "notes": ["A carrier's mass is the harmonic mean over directions.", "The distance to the next band is the least at one k-point, among the states within 0.1 eV of the edge.", "Spin–orbit coupling on its heavy atoms can change the masses markedly.", "Coordinates of k are in the reciprocal axes of the conventional cell.", "The remaining notes are on the crystal's structure and ground state.", "The gap of a halide in r²SCAN+rVV10 is typically 25 to 35% too narrow, by our tests.", "With spin–orbit coupling a gap in r²SCAN+rVV10 is usually too narrow, so it needn't be nearer the real one than the gap without."], "structure": {"cell": {"a": 7.016, "c": 6.474}, "sites": [["K", "1a", 0, 0, 0], ["Ca", "1d", "1/3", "2/3", 0.5], ["Sb", "1f", "2/3", "1/3", 0.5], ["Cl", "6l", 0.3699, 0.0069, 0.7335]], "relaxed_in": "r²SCAN+rVV10", "starting_structure": "a calculated one from the Alexandria database"}, "values": {"electron_mass_mₑ": 1.4, "electron_masses_by_direction_mₑ": {"in the ab plane": 1.7, "along c": 1.1}, "electron_density_of_states_mass_mₑ": 2.1, "effective_density_of_conduction_states_at_300_K_per_cm3": 7.8e+19, "conduction_bottom_at": "near k = (0.33, 0.33, 0.21)", "distance_to_the_next_conduction_band_eV": 0.18, "hole_mass_mₑ": 5.9, "hole_masses_by_direction_mₑ": {"in the ab plane": 8.6, "along c": 3.7}, "hole_density_of_states_mass_mₑ": 10, "effective_density_of_valence_states_at_300_K_per_cm3": 7.9e+20, "valence_top_at": "A", "distance_to_the_next_valence_band_eV": 1.17}, "ground_state": {"method": "r²SCAN+rVV10", "program": "dft", "energy_above_hull_meV_per_atom": 36, "magnetic_order": "none"}, "notes_on_the_results": {"notes": ["The valence band comes within 0.02 eV of its top at a point near k = (0.33, 0.33, 0.21) too."]}, "run_times": {"this_property": ["r²SCAN+rVV10 single point with band energies, 3 runs (9 atoms, 4×4×4 k-mesh): from 11 s (bands at 1 k-point) to 18 s (bands at 37 k-points) on 4 vCPUs (Intel Xeon), summing to 46 s.", "r²SCAN+rVV10 single point with band energies, 3 runs (9 atoms, 4×4×4 k-mesh): from 8 s (bands at 183 k-points) to 20 s (bands at 320 k-points) on 16 vCPUs (Intel Xeon), summing to 42 s.", "BoltzTraP2, band interpolation and Boltzmann transport (9 atoms, 4 bands, 224 irreducible k-points): 4 s on 4 vCPUs (AMD EPYC).", "Together these used 15 vCPU-minutes."]}}